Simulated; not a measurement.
{"formula": "TaCrP", "space_group": "Pnma", "property": "a calculation that gave no result", "of": {"calculation": "a search for hops corrected by DFT", "settings": {"ion": "Cr", "by": "interstitial", "directions": 1}}, "method": {"name": "a search for hops corrected by DFT, for the crystal as relaxed in r²SCAN", "program": "UPET 0.3.1, and the DFT code"}, "notes": ["The remaining notes are on the crystal's structure and ground state.", "r²SCAN can give a metal moments that are too large, or that the real one lacks, and can choose the wrong order."], "structure": {"cell": {"a": 6.244, "b": 3.512, "c": 7.36}, "sites": [["Ta", "4c", 0.03, 0.25, 0.1719], ["Cr", "4c", 0.1435, 0.25, 0.5614], ["P", "4c", 0.2695, 0.25, 0.8688]], "relaxed_in": "r²SCAN", "starting_structure": "a calculated one from the Materials Project"}, "ground_state": {"method": "r²SCAN", "program": "dft", "energy_above_hull_meV_per_atom": 0, "magnetic_order": "ferromagnetic"}, "notes_on_the_results": {"notes": ["No barrier is given for interstitial Cr, since DFT didn't settle the saddle in 10 steps from the learned potential's structure. The search ran in the learned potential PET-OMat, in a supercell of 48 atoms that repeats every 9.4 Å, with the crystal's lattice held. The interstitial is neutral, since the crystal is a metal. In PET-OMat the perfect supercell is slightly unstable: relaxed from small random shifts, its atoms end up to 0.20 Å from their sites, and its energy falls by 2.6 meV per atom, or 0.13 eV in all. The hops are those of the distorted supercell, with one of each kind standing for the rest. As the potential relaxes it in this supercell, without DFT, the interstitial can rest in several forms. Form A is at (0.36, 0.03, 0.22), with 1 P at 2.17 Å, 2 Ta at 2.22 to 2.46 Å and 1 Cr at 2.04 Å. Form B, which is 0.01 eV higher, is a pair of Cr atoms 1.83 Å apart that share one Cr site. Form C, which is 0.08 eV higher, is at (0.13, 0.75, 0.22), with 1 P at 2.10 Å, 2 Ta at 2.32 Å and 2 Cr at 2.12 to 2.33 Å. In r²SCAN, form B is the lowest, and form A is as low and form C is 0.31 eV higher. Energies are counted from the interstitial's lowest form, and the potential's values, in the same supercell, are in brackets. Those values, all of the potential's other figures below and the lengths of the hops come from structures that the potential relaxed and DFT didn't. The interstitial's hops calculated in r²SCAN are one from form B to form C, in which 2 atoms move, but not in step, by 1.51 and 0.85 Å, with its saddle at 0.50 eV (0.25); one from form B to form B, in which 3 atoms move together, by 1.88, 0.85 and 0.85 Å, at 0.95 eV (0.12). DFT's steps broke off before they had settled the saddle at 0.95 eV, so that energy is only the last step's, and is no result. The potential's own energies, on structures that it relaxed and DFT didn't, give 0.25 eV in this supercell. DFT has no energy for the saddle that limits the path, so none of its figures counts as a value. The potential's own figures are also in doubt, since the interstitial's forms shift against each other by 0.66 eV between supercells of 48 and 288 atoms. Within one search, any second potential only recalculates the energies, with no atom moved, and its figures aren't given here."]}, "run_times": {"this_calculation": ["The learned potential PET-OMat, relaxations and nudged elastic bands for an interstitial's hops, then single points of the smaller cell in MACE-MPA-0 (49 atoms, at least 17 paths, minima and saddles relaxed again with 289 atoms): 2.3 h on 16 vCPUs (AMD EPYC).", "The learned potential PET-OMat, finite-difference Hessian to precondition DFT's steps, 5 runs (49 atoms): 33 to 35 s each on 4 vCPUs (AMD EPYC), summing to 2.8 min.", "r²SCAN single point, 35 runs (49 atoms, 105 k-points, spin-polarised): 3.3 to 8.2 min each on 16 vCPUs (AMD EPYC), summing to 2.8 h.", "Together these used 83 vCPU-hours."]}}